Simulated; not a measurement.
{"formula": "Cs2AgGaF6", "space_group": "Fm-3m", "property": "effective masses", "method": {"name": "r²SCAN without spin–orbit coupling or phonons, as the bare bands' conductivity masses, averaged over each edge's carriers at 300 K", "program": "The DFT code and BoltzTraP2 26.3.1", "known_error": "We have no test on bands as narrow as its holes', whose masses depend strongly on the functional, and whose real carriers often hop as small polarons, while in our tests the electrons' masses of 12 semiconductors were 8% off HSE06's."}, "notes": ["The distance to the next band is the least at one k-point, among the states within 0.1 eV of the edge.", "The remaining notes are on the crystal's structure and ground state.", "r²SCAN puts Cu's and Ag's filled d levels too high, so such a compound's gap is typically 1 to 2 eV too narrow, and can close."], "values": {"electron_mass_mₑ": 0.48, "electron_density_of_states_mass_mₑ": 0.47, "effective_density_of_conduction_states_at_300_K_per_cm3": 8.2e+18, "conduction_bottom_at": "Γ", "distance_to_the_next_conduction_band_eV": 3.67, "hole_mass_mₑ": 3.0, "hole_density_of_states_mass_mₑ": 13, "effective_density_of_valence_states_at_300_K_per_cm3": 1.2e+21, "valence_top_at": "X", "distance_to_the_next_valence_band_eV": 0.0}, "structure": {"cell": {"a": 8.794}, "sites": [["Cs", "8c", 0.25, 0.25, 0.25], ["Ag", "4a", 0, 0, 0], ["Ga", "4b", 0.5, 0.5, 0.5], ["F", "24e", 0.2828, 0, 0]], "relaxed_in": "r²SCAN", "starting_structure": "a calculated one from the Materials Project"}, "ground_state": {"method": "r²SCAN", "program": "dft", "energy_above_hull_meV_per_atom": 0, "magnetic_order": "none"}, "notes_on_the_results": {"notes": ["The valence band comes within 0.02 eV of its top at Γ too."]}, "run_times": {"this_property": ["r²SCAN single point with band energies, 4 runs (10 atoms, 4×4×4 k-mesh): from 3 s (bands at 1 k-point) to 13 s (bands at 114 k-points) on 4 vCPUs, summing to 28 s.", "r²SCAN single point with band energies, 2 runs (10 atoms, 4×4×4 k-mesh, bands at 320 k-points): 8 to 16 s each on 16 vCPUs (Intel Xeon).", "BoltzTraP2, band interpolation and Boltzmann transport (10 atoms, 3 bands, 163 irreducible k-points): 4 s on 4 vCPUs (AMD EPYC).", "Together these used 8.5 vCPU-minutes."]}}